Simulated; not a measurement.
{"series": "AlN with n B on cation sites and n La on cation sites, in a cell of 48 formula units, stress-free", "what_changes": "the number n", "about": "These values are gathered from the members' own records, and the series may have further members that aren't given here. A pair of members is compared in the methods that have both. The methods disagree on it if two put it in opposite orders, each by more than any stated margin, and it's otherwise too close to tell if one is within that margin. Signs are counted likewise. A percentage is null where the mean size is within the margin. Agreement between methods doesn't show that they're right.", "quantities": [{"quantity": "the rock salt phase's energy over the wurtzite phase's, in meV per formula unit", "methods_and_checks": ["DFT, from structures that the learned potential PET-MAD proposed. Each semilocal functional has its own relaxations, and any other method is a single point on those of r²SCAN+rVV10. Rock salt's cations are always quasi-random. The nearest checks against measurements follow, for r²SCAN+rVV10. The dopant's share past which rock salt is lower than wurtzite, against where it first appears in films: 33% off on 4 values (mark 25%). This missed our marks. It's 49% against 35 to 40% in AlScN, 37% against 58% in ZnMgO, and 19% against 30% in AlCrN."], "members": [{"member": "n = 0 (Al48N48)", "r²SCAN+rVV10": 300.9, "r²SCAN": 342.2, "PBEsol": 208.7, "LDA": 194.0, "HSE06": 290.4, "RPA@r²SCAN": 313.4}, {"member": "n = 2 (Al44B2La2N48)", "r²SCAN+rVV10": 420.4, "r²SCAN": 455.1, "PBEsol": 322.6, "LDA": 320.0, "HSE06": 410.6}, {"member": "n = 4 (Al40B4La4N48)", "note": "Its own record lists a doubt. In r²SCAN, the rock salt phase distorted past our own limit of 0.40 Å rms.", "r²SCAN+rVV10": 425.2, "PBEsol": 334.0, "LDA": 333.0, "HSE06": 418.6}, {"member": "n = 6 (Al36B6La6N48)", "note": "No value, as the rock salt phase distorted past our own limit of 0.40 Å rms."}, {"member": "n = 8 (Al32B8La8N48)", "note": "No value, as the wurtzite phase stayed polar, but distorted past our own limit of 0.40 Å rms."}], "agreement": {"margin": 2.0, "all methods": {"on_each_member's_sign": {"agree": 3, "disagree": 0}, "on_each_pair's_order": {"agree": 3, "disagree": 0}}, "PBEsol against r²SCAN+rVV10": {"on_each_member's_sign": {"agree": 3, "disagree": 0}, "on_each_pair's_order": {"agree": 3, "disagree": 0}, "mean_difference": -93.7, "mean_absolute_difference_as_percent_of_the_mean_size": 24.5, "mean_absolute_difference_in_changes_between_members_as_percent_of_their_mean_size": 5.3}, "LDA against r²SCAN+rVV10": {"on_each_member's_sign": {"agree": 3, "disagree": 0}, "on_each_pair's_order": {"agree": 3, "disagree": 0}, "mean_difference": -99.8, "mean_absolute_difference_as_percent_of_the_mean_size": 26.1, "mean_absolute_difference_in_changes_between_members_as_percent_of_their_mean_size": 11.8}, "HSE06 against r²SCAN+rVV10": {"on_each_member's_sign": {"agree": 3, "disagree": 0}, "on_each_pair's_order": {"agree": 3, "disagree": 0}, "mean_difference": -8.97, "mean_absolute_difference_as_percent_of_the_mean_size": 2.3, "mean_absolute_difference_in_changes_between_members_as_percent_of_their_mean_size": 3.1}, "r²SCAN against r²SCAN+rVV10": {"on_each_member's_sign": {"agree": 2, "disagree": 0}, "on_each_pair's_order": {"agree": 1, "disagree": 0}, "mean_difference": 38.0, "mean_absolute_difference_as_percent_of_the_mean_size": 10.5, "mean_absolute_difference_in_changes_between_members_as_percent_of_their_mean_size": 5.5}}}, {"quantity": "the wurtzite phase's gap, in eV", "methods_and_checks": ["DFT, from structures that the learned potential PET-MAD proposed. Each semilocal functional has its own relaxations, and any other method is a single point on those of r²SCAN+rVV10. The gap counts a defect's level. The nearest checks against measurements follow. The HSE06 gap, against AlScN, AlBN, AlYN and ZnMgO films: 12% off on 13 values (mark 10%); the changes are 39% off; 7 of 8 go the right way. This missed our marks."], "members": [{"member": "n = 0 (Al48N48)", "r²SCAN+rVV10": 4.89, "r²SCAN": 4.9, "PBEsol": 4.11, "LDA": 4.42, "HSE06": 5.63, "G₀W₀@r²SCAN": 6.42}, {"member": "n = 2 (Al44B2La2N48)", "r²SCAN+rVV10": 3.89, "r²SCAN": 3.91, "PBEsol": 3.21, "LDA": 3.37, "HSE06": 4.75}, {"member": "n = 4 (Al40B4La4N48)", "r²SCAN+rVV10": 2.93, "r²SCAN": 2.96, "PBEsol": 2.36, "LDA": 2.46, "HSE06": 3.76}, {"member": "n = 6 (Al36B6La6N48)", "r²SCAN+rVV10": 2.75, "r²SCAN": 2.74, "PBEsol": 2.3, "LDA": 2.38, "HSE06": 3.5}, {"member": "n = 8 (Al32B8La8N48)", "note": "No value, as the wurtzite phase stayed polar, but distorted past our own limit of 0.40 Å rms."}], "agreement": {"margin": 0.03, "all methods": {"on_each_member's_sign": {"agree": 4, "disagree": 0}, "on_each_pair's_order": {"agree": 6, "disagree": 0}}, "r²SCAN against r²SCAN+rVV10": {"on_each_member's_sign": {"agree": 4, "disagree": 0}, "on_each_pair's_order": {"agree": 6, "disagree": 0}, "mean_difference": 0.0125, "mean_absolute_difference_as_percent_of_the_mean_size": 0.5, "mean_absolute_difference_in_changes_between_members_as_percent_of_their_mean_size": 1.8}, "PBEsol against r²SCAN+rVV10": {"on_each_member's_sign": {"agree": 4, "disagree": 0}, "on_each_pair's_order": {"agree": 6, "disagree": 0}, "mean_difference": -0.62, "mean_absolute_difference_as_percent_of_the_mean_size": 17.2, "mean_absolute_difference_in_changes_between_members_as_percent_of_their_mean_size": 14.9}, "LDA against r²SCAN+rVV10": {"on_each_member's_sign": {"agree": 4, "disagree": 0}, "on_each_pair's_order": {"agree": 6, "disagree": 0}, "mean_difference": -0.458, "mean_absolute_difference_as_percent_of_the_mean_size": 12.7, "mean_absolute_difference_in_changes_between_members_as_percent_of_their_mean_size": 6.1}, "HSE06 against r²SCAN+rVV10": {"on_each_member's_sign": {"agree": 4, "disagree": 0}, "on_each_pair's_order": {"agree": 6, "disagree": 0}, "mean_difference": 0.795, "mean_absolute_difference_as_percent_of_the_mean_size": 22.0, "mean_absolute_difference_in_changes_between_members_as_percent_of_their_mean_size": 6.0}}}, {"quantity": "the barrier to uniform reversal by the layered hexagonal structure, in meV per formula unit", "methods_and_checks": ["DFT, from structures that the learned potential PET-MAD proposed. Each semilocal functional has its own relaxations, and any other method is a single point on those of r²SCAN+rVV10. A barrier is its top over the starting state, so it leaves out the larger climb from any lower structure on the way. Barriers have no measured values. The nearest checks against measurements follow, for r²SCAN+rVV10. The steepest slope of a uniform reversal's energy against its polarisation, in stress-free cells, against alloy films' coercive fields: 4.0 times as large on 9 values (mark 50%). This missed our marks. In clamped AlScN it's 6 times. Films switch by nuclei and moving walls. That slope's relative changes, against those of coercive fields: the changes are 39% off; 12 of 14 go the right way. This met our marks."], "members": [{"member": "n = 0 (Al48N48)", "r²SCAN+rVV10": 226.2, "r²SCAN": 234.8, "PBEsol": 194.5, "LDA": 194.1, "HSE06": 223.6, "RPA@r²SCAN": 243.0}, {"member": "n = 2 (Al44B2La2N48)", "r²SCAN+rVV10": 300.7, "r²SCAN": 306.6, "PBEsol": 262.8, "LDA": 267.1, "HSE06": 296.7}, {"member": "n = 4 (Al40B4La4N48)", "r²SCAN+rVV10": 300.8, "r²SCAN": 305.4, "PBEsol": 259.3, "LDA": 263.3, "HSE06": 294.7}, {"member": "n = 6 (Al36B6La6N48)", "r²SCAN+rVV10": 283.6, "r²SCAN": 288.4, "PBEsol": 247.3, "LDA": 249.5, "HSE06": 282.5}, {"member": "n = 8 (Al32B8La8N48)", "note": "No value, as the wurtzite phase stayed polar, but distorted past our own limit of 0.40 Å rms."}], "agreement": {"margin": 2.0, "all methods": {"on_each_member's_sign": {"agree": 4, "disagree": 0}, "on_each_pair's_order": {"agree": 5, "disagree": 0, "too_close_to_tell": 1}}, "r²SCAN against r²SCAN+rVV10": {"on_each_member's_sign": {"agree": 4, "disagree": 0}, "on_each_pair's_order": {"agree": 5, "disagree": 0, "too_close_to_tell": 1}, "mean_difference": 5.97, "mean_absolute_difference_as_percent_of_the_mean_size": 2.2, "mean_absolute_difference_in_changes_between_members_as_percent_of_their_mean_size": 5.4}, "PBEsol against r²SCAN+rVV10": {"on_each_member's_sign": {"agree": 4, "disagree": 0}, "on_each_pair's_order": {"agree": 5, "disagree": 0, "too_close_to_tell": 1}, "mean_difference": -36.8, "mean_absolute_difference_as_percent_of_the_mean_size": 13.3, "mean_absolute_difference_in_changes_between_members_as_percent_of_their_mean_size": 12.9}, "LDA against r²SCAN+rVV10": {"on_each_member's_sign": {"agree": 4, "disagree": 0}, "on_each_pair's_order": {"agree": 5, "disagree": 0, "too_close_to_tell": 1}, "mean_difference": -34.3, "mean_absolute_difference_as_percent_of_the_mean_size": 12.4, "mean_absolute_difference_in_changes_between_members_as_percent_of_their_mean_size": 6.9}, "HSE06 against r²SCAN+rVV10": {"on_each_member's_sign": {"agree": 4, "disagree": 0}, "on_each_pair's_order": {"agree": 5, "disagree": 0, "too_close_to_tell": 1}, "mean_difference": -3.45, "mean_absolute_difference_as_percent_of_the_mean_size": 1.2, "mean_absolute_difference_in_changes_between_members_as_percent_of_their_mean_size": 6.8}}}, {"quantity": "the barrier on the lowest free path found, in meV per formula unit", "methods_and_checks": ["DFT, from structures that the learned potential PET-MAD proposed. Each semilocal functional has its own relaxations, and any other method is a single point on those of r²SCAN+rVV10. A barrier is its top over the starting state, so it leaves out the larger climb from any lower structure on the way. On a free path the rows of atoms needn't reverse in step, so its barrier depends on the cell's size. The main method is r²SCAN+rVV10. The other methods have only the saddle that is highest in the main one. Barriers have no measured values. The nearest checks against measurements follow, for r²SCAN+rVV10. The steepest slope of a uniform reversal's energy against its polarisation, in stress-free cells, against alloy films' coercive fields: 4.0 times as large on 9 values (mark 50%). This missed our marks. In clamped AlScN it's 6 times. Films switch by nuclei and moving walls. That slope's relative changes, against those of coercive fields: the changes are 39% off; 12 of 14 go the right way. This met our marks."], "members": [{"member": "n = 0 (Al48N48)", "r²SCAN+rVV10": 95.0, "r²SCAN": 91.4, "PBEsol": 92.5, "LDA": 96.0, "HSE06": 92.0}, {"member": "n = 2 (Al44B2La2N48)", "r²SCAN+rVV10": 72.8, "r²SCAN": 68.5, "PBEsol": 72.6, "LDA": 76.5, "HSE06": 69.2}, {"member": "n = 4 (Al40B4La4N48)", "r²SCAN+rVV10": 56.2, "r²SCAN": 53.5, "PBEsol": 52.0, "LDA": 53.7, "HSE06": 51.7}, {"member": "n = 6 (Al36B6La6N48)", "r²SCAN+rVV10": 32.8, "r²SCAN": 28.1, "PBEsol": 31.8, "LDA": 36.0, "HSE06": 25.4}, {"member": "n = 8 (Al32B8La8N48)", "note": "No value, as the wurtzite phase stayed polar, but distorted past our own limit of 0.40 Å rms."}], "agreement": {"margin": 2.0, "all methods": {"on_each_member's_sign": {"agree": 4, "disagree": 0}, "on_each_pair's_order": {"agree": 6, "disagree": 0}}, "r²SCAN against r²SCAN+rVV10": {"on_each_member's_sign": {"agree": 4, "disagree": 0}, "on_each_pair's_order": {"agree": 6, "disagree": 0}, "mean_difference": -3.82, "mean_absolute_difference_as_percent_of_the_mean_size": 6.0, "mean_absolute_difference_in_changes_between_members_as_percent_of_their_mean_size": 3.3}, "PBEsol against r²SCAN+rVV10": {"on_each_member's_sign": {"agree": 4, "disagree": 0}, "on_each_pair's_order": {"agree": 6, "disagree": 0}, "mean_difference": -1.98, "mean_absolute_difference_as_percent_of_the_mean_size": 3.1, "mean_absolute_difference_in_changes_between_members_as_percent_of_their_mean_size": 6.6}, "LDA against r²SCAN+rVV10": {"on_each_member's_sign": {"agree": 4, "disagree": 0}, "on_each_pair's_order": {"agree": 6, "disagree": 0}, "mean_difference": 1.35, "mean_absolute_difference_as_percent_of_the_mean_size": 4.0, "mean_absolute_difference_in_changes_between_members_as_percent_of_their_mean_size": 10.2}, "HSE06 against r²SCAN+rVV10": {"on_each_member's_sign": {"agree": 4, "disagree": 0}, "on_each_pair's_order": {"agree": 6, "disagree": 0}, "mean_difference": -4.62, "mean_absolute_difference_as_percent_of_the_mean_size": 7.2, "mean_absolute_difference_in_changes_between_members_as_percent_of_their_mean_size": 6.9}}}, {"quantity": "the polarisation that reverses by the layered hexagonal structure, in μC/cm²", "methods_and_checks": ["DFT, from structures that the learned potential PET-MAD proposed. Each semilocal functional has its own relaxations, and any other method is a single point on those of r²SCAN+rVV10. The nearest checks against measurements follow, for r²SCAN+rVV10. The polarisation, against the remanent one of AlScN, AlBN, AlYN, AlGdN, GaScN and ZnMgO films: 7% off on 15 values (mark 10%); the changes are 37% off; 6 of 6 go the right way. This met our marks."], "members": [{"member": "n = 0 (Al48N48)", "r²SCAN+rVV10": 135.0, "r²SCAN": 134.7, "PBEsol": 133.8, "LDA": 136.0}, {"member": "n = 2 (Al44B2La2N48)", "r²SCAN+rVV10": 134.0, "r²SCAN": 133.8, "PBEsol": 133.0, "LDA": 135.1}, {"member": "n = 4 (Al40B4La4N48)", "r²SCAN+rVV10": 128.9, "r²SCAN": 128.5, "PBEsol": 127.8, "LDA": 129.9}, {"member": "n = 6 (Al36B6La6N48)", "r²SCAN+rVV10": 128.7, "r²SCAN": 128.1, "PBEsol": 128.1, "LDA": 130.5}, {"member": "n = 8 (Al32B8La8N48)", "note": "No value, as the wurtzite phase stayed polar, but distorted past our own limit of 0.40 Å rms."}], "agreement": {"margin": 0.3, "all methods": {"on_each_member's_sign": {"agree": 4, "disagree": 0}, "on_each_pair's_order": {"agree": 5, "disagree": 1}}, "r²SCAN against r²SCAN+rVV10": {"on_each_member's_sign": {"agree": 4, "disagree": 0}, "on_each_pair's_order": {"agree": 5, "disagree": 0, "too_close_to_tell": 1}, "mean_difference": -0.375, "mean_absolute_difference_as_percent_of_the_mean_size": 0.3, "mean_absolute_difference_in_changes_between_members_as_percent_of_their_mean_size": 5.4}, "PBEsol against r²SCAN+rVV10": {"on_each_member's_sign": {"agree": 4, "disagree": 0}, "on_each_pair's_order": {"agree": 5, "disagree": 0, "too_close_to_tell": 1}, "mean_difference": -0.975, "mean_absolute_difference_as_percent_of_the_mean_size": 0.7, "mean_absolute_difference_in_changes_between_members_as_percent_of_their_mean_size": 7.9}, "LDA against r²SCAN+rVV10": {"on_each_member's_sign": {"agree": 4, "disagree": 0}, "on_each_pair's_order": {"agree": 5, "disagree": 0, "too_close_to_tell": 1}, "mean_difference": 1.23, "mean_absolute_difference_as_percent_of_the_mean_size": 0.9, "mean_absolute_difference_in_changes_between_members_as_percent_of_their_mean_size": 10.4}}}]}